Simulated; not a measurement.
{"formula": "NbFeRuPt", "space_group": "Pmmm", "property": "orbital make-up of the electronic states", "method": {"name": "r²SCAN, with Löwdin's projections of the states", "program": "our DFT code", "known_error": "In our tests on 61 crystals, our DFT code and VASP agreed within 0.05 eV on a centre and 1 point on a share nine times in ten, but another choice of orbitals often changes a share by 10 to 60% of itself, and typically moves a centre by 0.1 eV, or by 0.3 for an early metal's d and 0.7 for a metal's p."}, "notes": ["Our DFT code projects the states on free atoms' orbitals, made orthogonal by Löwdin's method, and our own script averages over energy, so counts and shares are approximate.", "A shell's centre is the mean energy of the middle 80% of its filled states, over all its element's atoms, and its marks are the means around their 10% and 90% points. Its count includes its share of the bonds, so a formally empty shell has one too.", "Energies are from the Fermi level, and states are counted down to −12 eV, or −17 for Nb 4d. A shell may have gaps between its marks, so its centre is a mean and needn't be a level. Weight in a distant band can pull a mark far out, and the centre too.", "Densities of states are of both spins, and are converged to about 5%, except beside narrow peaks and in dips. Those at the Fermi level are averaged over about 0.1 eV, so beside a steep edge they take in its tail.", "The rest of the states lies in shells that aren't named, such as most elements' outer s, or in no orbital, as between the atoms. Most metals' empty p shells aren't projected on, so their neighbours' counts and shares take in part of that weight.", "These states are calculated without spin–orbit coupling, which would split Pt 5d.", "The remaining notes are on the crystal's structure and ground state.", "r²SCAN puts the magnetic metals Cr, Fe and Co too low in energy beside many of their compounds, so one that has been made can seem unstable, most of all where that element is among its competing phases.", "r²SCAN can give a metal moments that are too large, or that the real one lacks, and can choose the wrong order."], "values": {"filled_shells": {"Nb 4d": {"electrons_per_atom": 4.2, "centre_eV": -3.16, "lower_mark_eV": -5.7, "upper_mark_eV": -0.7}, "Fe 3d": {"electrons_per_atom": 6.6, "centre_eV": -2.84, "lower_mark_eV": -5.0, "upper_mark_eV": -0.6}, "Ru 4d": {"electrons_per_atom": 7.4, "centre_eV": -2.56, "lower_mark_eV": -5.2, "upper_mark_eV": -0.7}, "Pt 5d": {"electrons_per_atom": 8.9, "centre_eV": -4.12, "lower_mark_eV": -5.6, "upper_mark_eV": -1.6}}, "states_at_the_fermi_level_per_eV_per_atom": 0.46, "mean_states_per_eV_per_atom_in_ranges_from_the_fermi_level": {"−1.5 to 0 eV": 0.98, "−0.3 to 0 eV": 0.63, "0 to 0.3 eV": 0.39, "0 to 1.5 eV": 0.72}, "shares_at_the_fermi_level_percent": {"Fe 3d": 38, "Ru 4d": 23, "Nb 4d": 18, "Pt 5d": 9, "the rest": 13}, "states_at_the_fermi_level_per_eV_per_atom_of_its_element": {"Nb 4d": 0.33, "Fe 3d": 0.69, "Ru 4d": 0.42, "Pt 5d": 0.17}}, "structure": {"cell": {"a": 3.723, "b": 3.83, "c": 4.089}, "sites": [["Nb", "1a", 0, 0, 0], ["Fe", "1g", 0, 0.5, 0.5], ["Ru", "1f", 0.5, 0.5, 0], ["Pt", "1d", 0.5, 0, 0.5]], "relaxed_in": "r²SCAN", "starting_structure": "a calculated one from the Alexandria database"}, "ground_state": {"method": "r²SCAN", "program": "our DFT code", "energy_above_hull_meV_per_atom": 55, "magnetic_order": "ferromagnetic"}, "notes_on_the_results": {"notes": ["Within 1.5 eV of the Fermi level the density of states, per eV and atom and averaged over about 0.1 eV, is highest (1.30) at −0.60 eV. Within 1.5 eV of the Fermi level it is lowest (0.38) at +0.45 eV."]}, "run_times": {"this_property": ["Our DFT code, r²SCAN single point with density of states (4 atoms, 810 k-points, 4,896-point k-mesh for the density of states, spin-polarised): 27 s on 16 vCPUs (AMD EPYC)."]}}